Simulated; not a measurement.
{"formula": "Li2(O2)Br2", "space_group": "C2/m", "property": "effective masses", "method": {"name": "r²SCAN+rVV10 without spin–orbit coupling or phonons, as the bare bands' conductivity masses, averaged over each edge's carriers at 300 K", "program": "The DFT code and BoltzTraP2 26.3.1"}, "notes": ["A carrier's mass is the harmonic mean over directions.", "The distance to the next band is the least at one k-point, among the states within 0.1 eV of the edge.", "The moments are held in their order, which a real crystal may have lost at 300 K. Another order, even of nearly the same energy, can halve or double a heavy mass.", "Values are capped at 50 mₑ. A heavier mass is only rough, and the interpolation's noise can make it far too light.", "The remaining notes are on the crystal's structure and ground state.", "Where the moments lie on non-metals, the gap in r²SCAN+rVV10 can be far narrower than a hybrid functional's.", "r²SCAN+rVV10 can choose the wrong magnetic order, or give one to a crystal that really has none."], "caution": "Some of these results are doubtful; see the notes after them.", "structure": {"cell": {"a": 5.321, "b": 5.287, "c": 8.536, "beta": 102.36}, "sites": [["Li", "4i", 0.2028, 0, 0.3606], ["Br", "4i", 0.3099, 0, 0.6743], ["O", "4i", 0.1053, 0, 0.0437]], "relaxed_in": "r²SCAN+rVV10", "starting_structure": "a calculated one from the Alexandria database"}, "values": {"electron_mass_mₑ": 13, "electron_masses_by_direction_mₑ": {"along a": 6.3, "along b": 18, "normal to the ab plane": "over 50"}, "electron_density_of_states_mass_mₑ": 11, "effective_density_of_conduction_states_at_300_K_per_cm3": 9.6e+20, "distance_to_the_next_conduction_band_of_its_spin_eV": 0.17, "hole_mass_mₑ": 0.98, "hole_masses_by_direction_mₑ": {"along b": 0.63, "along a": 0.69, "normal to the ab plane": "over 50"}, "hole_density_of_states_mass_mₑ": 8.4, "effective_density_of_valence_states_at_300_K_per_cm3": 6.1e+20, "distance_to_the_next_valence_band_of_its_spin_eV": 0.0}, "ground_state": {"method": "r²SCAN+rVV10", "program": "dft", "energy_above_hull_meV_per_atom": 32, "magnetic_order": "antiferromagnetic"}, "notes_on_the_results": {"notes": ["Electrons: 6.27 mₑ along a, 18.2 along b and 100 normal to the ab plane, with a harmonic mean of 13.4. Their density-of-states mass, with all bands and valleys, is 11.3 mₑ. At the edge's own wavevector, the next band of its spin lies 0.28 eV higher. Among the states within 0.1 eV of the edge, that vertical distance falls to about 0.17 eV.", "Holes: 0.63 mₑ along b, 0.69 along a and over 83 normal to the ab plane, with a harmonic mean of 0.98. Their density-of-states mass, with all bands and valleys, is 8.38 mₑ. At the edge's own wavevector, the next band of its spin lies 0.24 eV lower. Among the states within 0.1 eV of the edge, that vertical distance falls to zero.", "The magnetic cell is twice as large as the crystal's primitive cell. That folds the bands, so the next band can be the same one, brought from another wavevector.", "The remaining notes are on the crystal's structure and ground state.", "The crystal's relaxation began in space group P2_1/c with 12 atoms in the primitive cell, and ended within 0.03 Å of the higher symmetry of space group C2/m.", "The crystal's strongest bonds, judged by their lengths, formed layers before its relaxation, and now form a three-dimensional network."], "on_the_method": {"known_error": "We have no test on magnets or on bands as narrow as its electrons', whose masses depend strongly on the functional, and whose real carriers often hop as small polarons."}}, "run_times": {"this_property": ["r²SCAN+rVV10 single point with band energies, 6 runs (12 atoms, 168 k-points, spin-polarised): from 12 s (bands at 1 k-point) to 39 s (bands at 320 k-points) on 16 vCPUs (Intel Xeon), summing to 2.7 min.", "BoltzTraP2, band interpolation and Boltzmann transport (12 atoms, 14 bands, 643 irreducible k-points): 12 s on 4 vCPUs (Intel Xeon).", "Together these used 43 vCPU-minutes."]}}